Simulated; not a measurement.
{"formula": "Ac3FeO6", "space_group": "Cmc2_1", "property": "band gap", "method": {"name": "HSE06, without phonons or spin–orbit coupling, but for the values that name the coupling", "program": "dft", "known_error": "In our tests on 44 magnetic insulators of 3d metals, HSE06 missed the measured gap, mostly an edge of absorption, by 0.7 eV on average, and was usually too wide."}, "notes": ["The least direct gap is taken within one spin.", "Excitations within a partly filled d shell can absorb light far below this gap.", "That is with the moments along c, and is only an estimate, since a magnet's band edges may be other states in the two methods.", "Coordinates of k are in the reciprocal axes of the conventional cell.", "The remaining notes are on the crystal's structure and ground state.", "r²SCAN+U can choose the wrong magnetic order, or give one to a crystal that really has none."], "values": {"band_gap_eV": 4.23, "gap_type": "between opposite spins", "valence_top_at": "zone-boundary point k = (0.5, 0.5, 0)", "conduction_bottom_at": "Γ", "least_direct_gap_eV": 4.55, "least_direct_gap_at": "Γ", "band_gap_with_spin_orbit_eV": 4.22, "sizes_of_the_largest_moments_within_atomic_spheres_μB": {"Fe": 3.78, "O": 0.2}}, "structure": {"cell": {"a": 9.727, "b": 12.24, "c": 5.876}, "sites": [["Fe", "4a", 0, 0.1917, 0], ["Ac", "4a", 0, 0.3936, 0.4288], ["Ac", "8b", 0.1935, 0.108, 0.4624], ["O", "4a", 0, 0.0483, 0.1236], ["O", "4a", 0, 0.2135, 0.6802], ["O", "8b", 0.1489, 0.2585, 0.1594], ["O", "8b", 0.1588, 0.4898, 0.6984]], "relaxed_in": "r²SCAN+U (U = 2.5 eV on Fe)", "starting_structure": "a calculated one from the Alexandria database"}, "ground_state": {"method": "r²SCAN+U", "program": "dft", "energy_above_hull_meV_per_atom": 21, "band_gap_eV": 3.18, "band_gap_with_spin_orbit_eV": 3.17, "magnetic_order": "ferromagnetic"}, "notes_on_the_results": {"notes": ["The valence top is in the majority spin, and the conduction bottom in the other.", "The gap with spin–orbit coupling is HSE06's, less the 0.01 eV that the coupling takes from the gap in r²SCAN+U on this structure."]}, "run_times": {"this_property": ["HSE06 single point with band energies (20 atoms, 3×3×3 k-mesh, bands at 2 k-points, spin-polarised): 69 s on 32 vCPUs (Intel Xeon)."]}}